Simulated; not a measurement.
{"title": "The residual resistivity of Pd2Si (Fe2P type) with vacancies on sites of Pd, 5.8 for each 100 of all its sites, which is 9% of its Pd sites", "composition, at.%": {"Si": 35.4, "Pd": 64.6}, "the perfect crystal": "Pd2Si (Fe2P type), P-62m (189)", "series": ["The residual resistivity of Pd2Si (Fe2P type) with vacancies on sites of Pd", "The residual resistivity of Pd2Si (Fe2P type) with defects, about 6 for each 100 of all the crystal's sites", "The residual resistivity of silicides with vacancies on sites of the other element, about 6 for each 100 of all the crystal's sites"], "method": "The Kubo–Greenwood formula, summed by our own script on the levels and velocities of plane-wave PAW DFT in VASP 6.6.1, in r²SCAN, PBEsol and LDA, all on structures that PBEsol relaxed at 400 eV on 2×2×2 k-points. Each method has one self-consistent run on each cell, on 8 other inequivalent k-points, at 400 eV, with a Gaussian smearing of 0.1 eV and the PBE PAW datasets Si and Pd. These cells have no spin, since PBEsol, begun with parallel moments, had kept none over 0.15 μB by the end of its relaxation, though its iterations can lose weak ones. A periodic cell conducts perfectly by itself, so each one's conductivity, as a mean over directions, was summed with an added scattering rate η of 0.1 to 0.5 eV (a Lorentzian's half width), and fitted to 1/(ρ + aη) + cη. The result is the cells' mean ρ, and the extrapolation is our own. The atoms are at rest, so it leaves out phonons, as well as grain boundaries, surfaces, spin–orbit coupling and localisation beyond the cell.", "structures found by": "Three supercells of different shapes each had 63 Si and 126 Pd sites. In each, 11 random Pd atoms were taken out. Each cell was shaken and relaxed on the learned potential PET-MAD, and PBEsol then relaxed its atoms and its cell. The disorder is frozen in, and wasn't annealed. We didn't calculate whether the crystal would hold so much, or would hold it in this form, so a real film may instead have other defects, clusters or a second phase.", "our tests": "We compared about 680 of our results with about 3 defects for each 100 sites, in PBEsol, with the dilute limit by another method and program, which they needn't match exactly. In hosts with ample carriers, about 530 defects with no spin gave a median of 0.99 times that limit, with four fifths between 0.78 and 1.22 times, and all between 0.3 and 2.5. Another 70 weak scatterers, whose limit is under 5 µΩ·cm, gave 0.8 to 2.3 times, and 34 that were run with spin 0.2 to 1.9. In semimetals and other hosts with few carriers, 46 gave 0.1 to 3.3 times. That leaves out the cases that we call unresolved and ten whose guests lay in another place, and no larger amount was compared. The functionals share these errors, so their spread is no bound on them.", "lab check": "This method narrowly passed its lab check on crystals. r²SCAN (or PBEsol, for three with moments) was off by a factor of 1.32 on average, where our limit for passing is 1.35, against the measured residual resistivities of 21 crystals with 2 to 26% of vacancies or solutes. It gave 0.6 to 1.3 times the measured value, but 3.5 times for one nitride whose perfect crystal is unstable. It put in the right order all ten pairs that differ only in amount, and whose measured values differ by over 20%. None had interstitials or exchanged atoms, and none was of NiAl, TiN, Ru, Mo, Rh or Ir.", "doubts": ["Some of these results are doubtful; see the notes after them."], "results": {"r²SCAN": {"the same for the perfect crystal, which should give zero, µΩ·cm": 3.5, "states at the Fermi level, per eV and atom": 0.2, "the perfect crystal's states there": 0.18}}, "the methods' range, as % of their mean": 2, "the resistivity over the number of defects for each 100 of all the sites, µΩ·cm": {"r²SCAN": 7.1}, "each element's rough share of the states at the Fermi level within the atoms' spheres, in r²SCAN, %": {"Si": 17, "Pd": 83}, "the first cell": {"vectors, Å": [[0.011, -11.271, 6.633], [-9.729, 5.646, 6.635], [-9.713, -5.625, -9.948]], "atoms, Å": [["Si", -12.96, -7.5, 0.03], ["Si", -9.66, -9.38, -0.1], ["Si", -12.95, -11.26, 1.64], ["Si", -13.03, -7.48, 3.22], ["Si", -9.69, -9.39, 3.36], ["Si", -12.83, -0.13, -1.66], ["Si", -16.14, -1.93, -0.14], ["Si", -12.93, -3.76, 0.07], ["Si", -16.06, -5.58, 1.85], ["Si", -6.45, -7.49, -3.31], ["Si", -13.14, -3.7, 3.27], ["Si", -6.27, -11.25, -1.93], ["Si", -6.47, -7.54, 0.04], ["Si", -12.92, -3.84, 6.71], ["Si", -6.45, -11.25, 1.64], ["Si", -6.5, -7.54, 3.36], ["Si", -3.24, -9.42, 3.42], ["Si", -6.57, -11.28, 5.15], ["Si", -9.63, -13.08, -0.06], ["Si", -16.17, -9.32, 6.63], ["Si", -9.64, -5.69, -5.03], ["Si", -9.66, -1.83, -3.35], ["Si", -6.51, -3.73, -3.36], ["Si", -9.8, -5.55, -1.67], ["Si", -9.66, -1.81, 0.17], ["Si", -6.55, -3.79, 0.06], ["Si", -9.79, -5.67, 1.83], ["Si", -9.78, -1.88, 3.26], ["Si", -6.45, -3.78, 3.25], ["Si", -10.05, -5.56, 4.96], ["Si", -9.79, -1.88, 6.67], ["Si", -6.48, -3.76, 6.61], ["Si", -9.81, -5.6, 8.2], ["Si", -9.67, -1.87, 10.06], ["Si", -16.2, -9.36, -0.01], ["Si", -9.63, -5.61, 11.74], ["Si", -12.95, -7.36, 6.63], ["Si", -9.78, -9.35, 6.58], ["Si", -12.99, 0.15, 1.61], ["Si", -3.24, -1.86, -3.2], ["Si", -9.69, 1.88, 3.4], ["Si", -13.02, -0.04, 5.0], ["Si", -3.26, -1.93, -0.01], ["Si", -9.71, 1.82, 6.57], ["Si", -3.11, -5.52, 1.8], ["Si", -3.18, -1.9, 3.47], ["Si", -9.66, -9.37, -6.67], ["Si", -3.22, -5.54, 4.86], ["Si", -12.98, -7.5, -3.44], ["Si", -9.7, -9.36, -3.28], ["Si", -12.9, -11.26, -1.65], ["Si", -6.51, -7.52, 6.67], ["Si", -3.19, -9.36, 6.59], ["Si", -6.57, -0.11, 1.68], ["Si", -6.51, -7.48, 9.84], ["Si", -13.01, -3.77, -6.75], ["Si", -6.4, 0.02, 4.89], ["Si", -16.18, -1.9, -3.2], ["Si", -12.94, -3.75, -3.43], ["Si", -16.23, -5.74, -1.68], ["Si", -9.61, -13.17, -3.28], ["Si", -16.16, -9.39, 3.25], ["Si", -9.67, -5.47, -8.36], ["Pd", -8.08, -11.24, -0.19], ["Pd", -15.31, -7.1, 0.08], ["Pd", -12.07, -9.73, 0.04], ["Pd", -10.3, -11.23, 1.58], ["Pd", -14.25, -9.03, 1.77], ["Pd", -11.03, -7.77, 1.79], ["Pd", -8.16, -11.22, 3.36], ["Pd", -12.02, -9.81, 3.37], ["Pd", -10.32, -0.08, -1.51], ["Pd", -14.3, -8.92, 4.76], ["Pd", -11.29, -7.55, 4.91], ["Pd", -11.49, -5.64, 0.04], ["Pd", -8.77, -7.12, -6.78], ["Pd", -15.26, -4.23, -0.07], ["Pd", -13.68, -5.58, 1.86], ["Pd", -7.54, -8.98, -4.92], ["Pd", -14.4, -2.22, 1.69], ["Pd", -8.86, -7.1, -3.27], ["Pd", -13.55, -5.61, 4.73], ["Pd", -7.51, -9.0, -1.78], ["Pd", -14.3, -2.21, 4.9], ["Pd", -8.9, -7.13, -0.05], ["Pd", -5.53, -9.82, -0.07], ["Pd", -3.86, -11.29, 1.67], ["Pd", -7.76, -9.05, 1.64], ["Pd", -4.5, -7.93, 1.7], ["Pd", -11.41, -5.59, 10.06], ["Pd", -8.89, -7.15, 3.49], ["Pd", -5.64, -9.81, 3.39], ["Pd", -3.95, -11.3, 5.05], ["Pd", -7.79, -9.16, 5.17], ["Pd", -4.55, -7.84, 5.02], ["Pd", -14.68, 0.03, -0.11], ["Pd", -12.01, -12.85, 0.09], ["Pd", -8.85, -4.05, -6.6], ["Pd", -7.16, -5.65, -5.02], ["Pd", -7.74, -13.39, 1.63], ["Pd", -4.98, -5.59, -3.35], ["Pd", -12.0, -1.55, -3.49], ["Pd", -8.9, -4.09, -3.39], ["Pd", -7.19, -5.51, -1.62], ["Pd", -11.09, -3.43, -1.7], ["Pd", -7.93, -2.09, -1.52], ["Pd", -4.97, -5.63, 0.15], ["Pd", -12.05, -1.53, 0.18], ["Pd", -8.97, -4.13, 0.1], ["Pd", -7.27, -5.71, 1.72], ["Pd", -11.11, -3.61, 1.87], ["Pd", -7.72, -2.23, 1.77], ["Pd", -4.95, -5.68, 3.25], ["Pd", -12.16, -1.44, 3.19], ["Pd", -8.87, -4.07, 3.48], ["Pd", -7.11, -5.6, 4.99], ["Pd", -11.29, -3.55, 4.94], ["Pd", -4.92, -5.59, 6.64], ["Pd", -12.16, -1.49, 6.73], ["Pd", -8.92, -4.07, 6.48], ["Pd", -7.22, -5.61, 8.21], ["Pd", -11.05, -3.53, 8.24], ["Pd", -7.75, -2.24, 8.23], ["Pd", -14.7, -11.23, -0.02], ["Pd", -2.31, -7.2, 3.37], ["Pd", -8.84, -4.14, 9.96], ["Pd", -16.91, -11.24, 1.77], ["Pd", -1.04, -9.07, 5.15], ["Pd", -17.4, -7.9, 1.84], ["Pd", -5.57, -12.69, -0.1], ["Pd", -12.14, -9.68, 6.51], ["Pd", -10.33, 0.15, 1.58], ["Pd", -14.24, 2.3, 1.64], ["Pd", -11.16, -7.68, 8.22], ["Pd", -8.22, -0.05, 3.41], ["Pd", -5.65, -12.76, 3.4], ["Pd", -12.09, 1.54, 3.35], ["Pd", -10.48, -0.15, 4.96], ["Pd", -4.57, -3.47, -1.62], ["Pd", -10.94, 3.43, 5.02], ["Pd", -8.2, -0.08, 6.49], ["Pd", -5.66, -1.58, 0.05], ["Pd", -2.36, -4.16, -0.01], ["Pd", -10.39, 0.11, 8.39], ["Pd", -4.33, -3.31, 1.89], ["Pd", -1.4, -2.32, 1.83], ["Pd", -17.83, -5.67, 0.13], ["Pd", -10.44, -11.04, -5.11], ["Pd", -4.55, -3.4, 4.79], ["Pd", -10.87, -7.92, -5.12], ["Pd", -8.18, -11.23, -3.34], ["Pd", -5.64, -1.51, 6.53], ["Pd", -12.11, -9.72, -3.37], ["Pd", -10.42, -11.24, -1.67], ["Pd", -14.17, -8.95, -1.65], ["Pd", -11.1, -7.77, -1.68], ["Pd", -1.75, -0.03, 0.07], ["Pd", -8.97, -7.08, 6.53], ["Pd", -5.57, -9.8, 6.78], ["Pd", -4.0, -0.27, 1.85], ["Pd", -7.94, -9.2, 8.16], ["Pd", -4.4, -7.81, 8.27], ["Pd", -11.39, -5.54, -6.61], ["Pd", -8.87, -7.11, 9.9], ["Pd", -5.69, 1.53, 3.16], ["Pd", -13.71, -5.6, -5.09], ["Pd", -7.68, 2.28, 4.99], ["Pd", -14.29, -2.25, -5.01], ["Pd", -11.46, -5.62, -3.45], ["Pd", -18.59, -1.53, -3.19], ["Pd", -15.28, -4.19, -3.23], ["Pd", -17.48, -3.54, -1.67], ["Pd", -14.04, -2.29, -1.65], ["Pd", -14.62, -11.34, 3.36], ["Pd", -2.31, -7.07, 6.53], ["Pd", -16.95, 0.23, -1.79], ["Pd", -10.87, -14.63, -1.74], ["Pd", -7.57, -13.57, -1.87]]}, "notes_on_the_results": {"doubts": ["In r²SCAN, PBEsol and LDA a higher range of η moves the value by over 20%.", "The perfect crystal should give zero, but gives 4.0 µΩ·cm in PBEsol and 4.0 µΩ·cm in LDA, as the fit can take low transitions between a crystal's own bands for scattering. This value may be too high by about as much.", "In our other runs, in r²SCAN, this crystal distorted easily beside a defect, so part of the value may come from the host's own distortion.", "A cell changed its shape by 4%, which a film's surroundings might not allow."]}, "run_times": ["relaxations with the learned potential PET-MAD, and not DFT, 4 runs (178 to 189 atoms): 42 to 915 s each on 4 vCPUs (AMD EPYC).", "PBEsol test for moments, in VASP, 4 runs (178 to 189 atoms): 688 to 1,687 s each on 32 vCPUs (AMD EPYC, Intel Xeon).", "PBEsol relaxation, in VASP, 4 runs (178 to 189 atoms): 783 to 2,012 s each on 32 vCPUs (AMD EPYC).", "r²SCAN single point with optical matrix elements, in VASP, 6 runs (178 to 189 atoms): 1,636 to 2,941 s each on 32 vCPUs (AMD EPYC, Intel Xeon).", "PBEsol single point with optical matrix elements, in VASP, 6 runs (178 to 189 atoms): 876 to 1,722 s each on 32 vCPUs (AMD EPYC, Intel Xeon).", "LDA single point with optical matrix elements, in VASP, 6 runs (178 to 189 atoms): 772 to 1,885 s each on 32 vCPUs (AMD EPYC, Intel Xeon)."]}